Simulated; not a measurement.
{"material": "amorphous Ca₀.₉Pr₀.₁O₁.₀₅ on GaN", "family": "amorphous insulators on GaN and silicon carbide", "design": {"channel": "GaN", "host": "Ca", "guest": "Pr", "share": 0.1, "nitrogen": 0}, "what": "one cell of amorphous Ca₀.₉Pr₀.₁O₁.₀₅", "formula": "Ca50Pr6O59", "method": "Quenched from the melt with the learned potential PET-MAD, which also gave the vibrations, and relaxed with its cell in r²SCAN (our DFT code). The gap with vibrations is from one snapshot, so its difference from the gap at rest is noisy. A gap is at Γ. It passes over one filled level for every 20 anions, and up to as many empty ones that are spread over fewer than ten atoms. The optical permittivity is from r²SCAN in VASP.", "check_against_measurements": {"summary": "Barriers for holes were compared with 18 photoemission values from three groups, mostly of simple oxides on GaN. A change of insulator within one group's values was 0.63 eV off, against 1.03 eV for predicting no change, but among the metal oxides alone it was hardly better than predicting no change. Barriers for electrons failed the same check (1.6 eV off, no better than no change), and oxynitrides, the interface's own dipole and the other properties are unchecked.", "properties": {"barrier for holes": {"bar": "missed, with an error in a change of 0.63 eV, where 0.5 was allowed and predicting no change gives 1.03", "least_change_taken_as_resolved": "0.65 eV"}}, "failed": {"barrier for electrons": "an error in a change of 1.63 eV, against a bar of 0.50 and 1.60 for predicting no change"}}, "known_limit": "Against 12 measured cases on GaN and SiC, ten of this method's conduction edges were within about 0.8 eV, as often high as low. MgO's was about 3 eV too low, and that of an oxide of Al and Ti 1.5 eV too high. So a change in the barrier for electrons between insulators was no better than predicting none. Where our DFT code holds a lanthanide's 4f shell in the core, it uses pslibrary's PAW files with an added f projector. That projector was set by agreement with VASP, so a repeat in VASP isn't wholly independent.", "caveats": ["The learned potential treated Pr as La. DFT has Pr with its 4f shell in the core, so the edges leave out any 4f levels.", "By our own rule, a cell is partly crystallised if its cations' strongest Bragg peak is over half a perfect crystal's. Glassy ones have 0.15 to 0.4 of it, and some lie between.", "The hybrid's gaps of these glasses can miss those of real films by about 2 eV either way. Silica's is 9.9 eV against a measured 8.9 (Afanas'ev and Stesmans, 2000), and MgO's barriers on GaN are 2.3 eV for holes and 0.1 for electrons, against a measured 1.2 and 2.8 (Supardan and colleagues, 2019)."], "quench_ps": 13.8, "partly_crystallised": false, "gap_ev": {"r2scan": 2.51, "hse06": 3.41, "dielectric_dependent_pbe0": 4.596, "dielectric_dependent_pbe0_with_vibrations": 4.58}, "cations": {"Ca": {"anions_around": 4.86, "median_bond_angstrom": 2.327}, "Pr": {"anions_around": 5.667, "median_bond_angstrom": 2.397}}, "largest_force_left_ev_angstrom": 0.047, "structure_from_learned_potential": {"lattice_angstrom": [[12.699, 0.0, 0.0], [0.0, 12.699, 0.0], [0.0, 0.0, 12.699]], "sites_fractional": [["O", 0.4643, 0.8793, 0.2858], ["O", 0.9703, 0.0679, 0.8939], ["Ca", 0.2684, 0.4994, 0.5986], ["O", 0.2604, 0.0558, 0.6321], ["Ca", 0.1075, 0.8148, 0.3071], ["Ca", 0.7778, 0.3613, 0.5695], ["Ca", 0.9288, 0.1075, 0.4988], ["Ca", 0.8933, 0.3948, 0.0521], ["O", 0.0694, 0.8691, 0.6766], ["Ca", 0.0619, 0.2085, 0.9808], ["O", 0.4641, 0.6329, 0.2309], ["Ca", 0.0613, 0.0545, 0.2985], ["Ca", 0.6276, 0.909, 0.8279], ["O", 0.6148, 0.7645, 0.6971], ["Ca", 0.8291, 0.4323, 0.8065], ["Ca", 0.3719, 0.9156, 0.9411], ["Ca", 0.5778, 0.3499, 0.7105], ["O", 0.2737, 0.3215, 0.5742], ["O", 0.4497, 0.4184, 0.8123], ["Ca", 0.1708, 0.82, 0.8152], ["O", 0.1178, 0.43, 0.3161], ["Ca", 0.6008, 0.4926, 0.8867], ["Pr", 0.9063, 0.954, 0.7605], ["Ca", 0.594, 0.9587, 0.1667], ["Pr", 0.7145, 0.5861, 0.1149], ["O", 0.8299, 0.7271, 0.5714], ["Ca", 0.2011, 0.4733, 0.1625], ["Ca", 0.3472, 0.5707, 0.8302], ["O", 0.5964, 0.4045, 0.2453], ["O", 0.8122, 0.817, 0.8525], ["O", 0.9149, 0.5886, 0.8051], ["O", 0.8511, 0.4387, 0.4316], ["O", 0.7682, 0.9743, 0.1254], ["Ca", 0.0122, 0.2719, 0.7425], ["O", 0.3258, 0.7477, 0.8604], ["O", 0.0197, 0.9109, 0.1917], ["O", 0.3918, 0.6237, 0.6513], ["O", 0.0545, 0.1348, 0.1378], ["O", 0.7536, 0.4756, 0.9724], ["Ca", 0.3857, 0.7124, 0.4941], ["Ca", 0.035, 0.5445, 0.6915], ["Ca", 0.932, 0.7046, 0.9298], ["Ca", 0.2635, 0.3442, 0.3713], ["Ca", 0.5649, 0.5829, 0.6174], ["O", 0.1936, 0.5007, 0.7631], ["O", 0.5687, 0.0977, 0.2784], ["Pr", 0.8489, 0.8661, 0.2549], ["O", 0.6829, 0.513, 0.7291], ["Ca", 0.212, 0.9018, 0.5502], ["O", 0.5489, 0.5912, 0.0101], ["Ca", 0.0154, 0.3886, 0.4716], ["Ca", 0.2237, 0.7012, 0.0262], ["Ca", 0.435, 0.5, 0.1084], ["O", 0.0859, 0.9443, 0.4344], ["O", 0.8531, 0.5054, 0.1946], ["O", 0.7439, 0.0375, 0.7849], ["O", 0.3576, 0.3871, 0.2251], ["O", 0.2061, 0.9715, 0.902], ["Ca", 0.8041, 0.1761, 0.8748], ["Ca", 0.3355, 0.7559, 0.2486], ["O", 0.4792, 0.2079, 0.6781], ["Ca", 0.7743, 0.6766, 0.7352], ["O", 0.1621, 0.6532, 0.2019], ["Ca", 0.174, 0.1714, 0.5397], ["O", 0.1725, 0.252, 0.8383], ["O", 0.7354, 0.2758, 0.7431], ["O", 0.6603, 0.7639, 0.1598], ["O", 0.2423, 0.76, 0.4079], ["Ca", 0.4324, 0.0346, 0.6562], ["O", 0.0699, 0.2155, 0.4], ["O", 0.0702, 0.5563, 0.5212], ["O", 0.7003, 0.8837, 0.3688], ["Ca", 0.1687, 0.5931, 0.3819], ["Ca", 0.0759, 0.9512, 0.0246], ["O", 0.0318, 0.134, 0.6444], ["O", 0.8596, 0.7105, 0.0901], ["Ca", 0.4853, 0.2559, 0.247], ["O", 0.9585, 0.7265, 0.3464], ["O", 0.8806, 0.0447, 0.3249], ["O", 0.5859, 0.0265, 0.5263], ["Ca", 0.7453, 0.8406, 0.0205], ["Ca", 0.1643, 0.4217, 0.917], ["Ca", 0.8769, 0.1058, 0.156], ["Ca", 0.5855, 0.756, 0.3141], ["Ca", 0.4353, 0.7885, 0.7194], ["Ca", 0.3304, 0.2906, 0.7527], ["Ca", 0.0327, 0.2935, 0.2301], ["O", 0.464, 0.9439, 0.7931], ["O", 0.0789, 0.3801, 0.0702], ["O", 0.5708, 0.8928, 0.9962], ["Ca", 0.9676, 0.8425, 0.5297], ["Ca", 0.896, 0.6052, 0.461], ["O", 0.8605, 0.2745, 0.1754], ["O", 0.3245, 0.5174, 0.4306], ["Ca", 0.5008, 0.7471, 0.0683], ["O", 0.337, 0.8137, 0.0879], ["O", 0.3826, 0.1962, 0.3837], ["Pr", 0.6896, 0.8532, 0.5488], ["Pr", 0.4519, 0.0128, 0.4001], ["O", 0.8403, 0.9625, 0.5793], ["Ca", 0.1532, 0.0727, 0.7721], ["Ca", 0.7123, 0.0739, 0.3876], ["O", 0.9272, 0.3035, 0.8978], ["O", 0.0813, 0.7809, 0.9558], ["Pr", 0.4976, 0.5028, 0.367], ["Ca", 0.6882, 0.1274, 0.6425], ["O", 0.395, 0.8767, 0.5577], ["O", 0.2818, 0.526, 0.0069], ["Ca", 0.7727, 0.375, 0.2882], ["Ca", 0.4427, 0.2769, 0.5261], ["Ca", 0.9772, 0.6278, 0.1951], ["O", 0.7733, 0.198, 0.5028], ["O", 0.9421, 0.3971, 0.6483], ["O", 0.5563, 0.6583, 0.4565], ["O", 0.5589, 0.4127, 0.5361]]}, "structure_after_r2scan": {"lattice_angstrom": [[12.446, -0.2, 0.198], [-0.2, 12.681, -0.395], [0.198, -0.395, 12.787]], "sites_fractional": [["O", 0.4598, 0.8867, 0.2955], ["O", 0.9976, 0.0629, 0.875], ["Ca", 0.3189, 0.474, 0.6114], ["O", 0.3069, 0.0657, 0.5489], ["Ca", 0.1069, 0.8353, 0.3098], ["Ca", 0.8148, 0.3156, 0.5672], ["Ca", 0.9319, 0.0541, 0.5076], ["Ca", 0.8952, 0.3866, 0.0288], ["O", 0.0734, 0.8568, 0.6758], ["Ca", 0.0656, 0.2108, 0.971], ["O", 0.4477, 0.6329, 0.2314], ["Ca", 0.0555, 0.0709, 0.2792], ["Ca", 0.6422, 0.9228, 0.8378], ["O", 0.623, 0.779, 0.7037], ["Ca", 0.849, 0.4367, 0.7878], ["Ca", 0.3802, 0.9219, 0.9566], ["Ca", 0.5733, 0.3648, 0.6905], ["O", 0.2283, 0.317, 0.5593], ["O", 0.4639, 0.4045, 0.8362], ["Ca", 0.197, 0.819, 0.7999], ["O", 0.1033, 0.4508, 0.3127], ["Ca", 0.6224, 0.4814, 0.8904], ["Pr", 0.916, 0.9291, 0.7646], ["Ca", 0.5878, 0.9543, 0.1721], ["Pr", 0.7131, 0.5925, 0.1222], ["O", 0.7876, 0.6913, 0.5521], ["Ca", 0.2005, 0.488, 0.1675], ["Ca", 0.3614, 0.5627, 0.8453], ["O", 0.5822, 0.4182, 0.2375], ["O", 0.8154, 0.8103, 0.8601], ["O", 0.9223, 0.6002, 0.7806], ["O", 0.8448, 0.404, 0.427], ["O", 0.7649, 0.9669, 0.1258], ["Ca", 0.1094, 0.3115, 0.7032], ["O", 0.3429, 0.7428, 0.8897], ["O", 0.0303, 0.9129, 0.185], ["O", 0.4113, 0.6192, 0.6771], ["O", 0.0367, 0.1428, 0.1235], ["O", 0.7829, 0.4982, 0.9685], ["Ca", 0.3589, 0.7099, 0.5297], ["Ca", 0.0514, 0.5543, 0.676], ["Ca", 0.9337, 0.6948, 0.9286], ["Ca", 0.2415, 0.3425, 0.3698], ["Ca", 0.5774, 0.5981, 0.6086], ["O", 0.197, 0.4859, 0.7582], ["O", 0.5705, 0.1099, 0.2824], ["Pr", 0.8502, 0.8683, 0.2496], ["O", 0.6773, 0.5186, 0.7286], ["Ca", 0.199, 0.9082, 0.5478], ["O", 0.5549, 0.5838, 0.0116], ["Ca", 0.0198, 0.3984, 0.4639], ["Ca", 0.2199, 0.7113, 0.0303], ["Ca", 0.4394, 0.4933, 0.1101], ["O", 0.0925, 0.9849, 0.428], ["O", 0.8271, 0.5384, 0.2455], ["O", 0.7641, 0.0382, 0.7673], ["O", 0.3482, 0.3965, 0.2326], ["O", 0.2222, 0.9773, 0.8943], ["Ca", 0.886, 0.1823, 0.7737], ["Ca", 0.3287, 0.7626, 0.2583], ["O", 0.4808, 0.201, 0.6898], ["Ca", 0.7718, 0.6748, 0.7302], ["O", 0.1609, 0.6661, 0.2086], ["Ca", 0.1609, 0.1497, 0.5014], ["O", 0.2046, 0.246, 0.8471], ["O", 0.7365, 0.2892, 0.727], ["O", 0.6476, 0.7625, 0.1618], ["O", 0.2343, 0.7777, 0.4213], ["Ca", 0.4263, 0.0112, 0.6607], ["O", 0.084, 0.2346, 0.3723], ["O", 0.0226, 0.5907, 0.512], ["O", 0.7043, 0.8821, 0.3715], ["Ca", 0.1523, 0.6104, 0.3906], ["Ca", 0.0807, 0.9521, 0.016], ["O", 0.0389, 0.1396, 0.649], ["O", 0.8617, 0.7132, 0.0959], ["Ca", 0.4793, 0.262, 0.2516], ["O", 0.9571, 0.7399, 0.3493], ["O", 0.8763, 0.0501, 0.3178], ["O", 0.564, 0.0132, 0.5312], ["Ca", 0.7384, 0.8286, 0.023], ["Ca", 0.1615, 0.423, 0.9176], ["Ca", 0.8562, 0.1147, 0.1518], ["Ca", 0.573, 0.7614, 0.3205], ["Ca", 0.4484, 0.7842, 0.7528], ["Ca", 0.3866, 0.2487, 0.8328], ["Ca", 0.0195, 0.3079, 0.2229], ["O", 0.4795, 0.965, 0.8101], ["O", 0.0723, 0.3929, 0.0721], ["O", 0.567, 0.8866, 0.0], ["Ca", 0.9657, 0.7696, 0.5356], ["Ca", 0.8591, 0.5829, 0.4238], ["O", 0.847, 0.2888, 0.1605], ["O", 0.2985, 0.5387, 0.4543], ["Ca", 0.4874, 0.7396, 0.0624], ["O", 0.3314, 0.8299, 0.1031], ["O", 0.3688, 0.2084, 0.3754], ["Pr", 0.6964, 0.8506, 0.5503], ["Pr", 0.4388, 0.034, 0.3992], ["O", 0.8658, 0.9113, 0.5844], ["Ca", 0.1513, 0.0754, 0.7773], ["Ca", 0.7072, 0.0661, 0.3924], ["O", 0.9637, 0.3192, 0.8728], ["O", 0.0872, 0.7821, 0.9402], ["Pr", 0.4649, 0.5106, 0.3666], ["Ca", 0.6587, 0.1264, 0.664], ["O", 0.329, 0.8483, 0.6478], ["O", 0.2826, 0.5295, 0.01], ["Ca", 0.754, 0.3805, 0.2804], ["Ca", 0.3934, 0.2457, 0.5464], ["Ca", 0.9761, 0.6341, 0.2009], ["O", 0.7803, 0.1478, 0.5323], ["O", 0.9674, 0.3905, 0.6408], ["O", 0.528, 0.6677, 0.4595], ["O", 0.4895, 0.4157, 0.5422]]}, "run_times": ["r²SCAN and HSE06 on the channel's crystal in our DFT code (4 atoms): 11 s on 16 vCPUs (Intel Xeon).", "melt, quench and vibrations of the glass with PET-MAD, 6 runs (115 atoms): 1,529 to 2,124 s each on 4 vCPUs (AMD EPYC).", "r²SCAN relaxation of the glass in our DFT code, 6 runs (115 atoms): 325 to 886 s each on 16 vCPUs (Intel Xeon).", "levels of the glass in our DFT code, once with HSE06 and twice with dielectric-dependent PBE0, 6 runs (115 atoms): 472 to 1,372 s each on 16 vCPUs (Intel Xeon).", "melt and quench of the insulator on the channel with PET-MAD, 10 runs (292 atoms): 1,113 to 1,655 s each on 16 vCPUs (AMD EPYC).", "r²SCAN relaxation of the stack in our DFT code, 10 runs (382 atoms): 579 to 1,709 s each on 16 vCPUs (Intel Xeon)."]}